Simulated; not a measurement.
{"film": "amorphous In–Ga oxide (In:Ga = 1:2)", "defect": "one added H", "method": "Plane-wave PAW DFT in VASP 6.6.1, with the potentials In_d, Ga_d_GW, Zn, O and H, at 450 eV, in a periodic amorphous cell of about 72 metal atoms, made self-consistent at the one k-point (¼, ¼, ¼). Each run begins with a rough one in PBEsol, which in a charged cell gives a BRMIX warning, as it starts from neutral atoms. Every run is a single point at a structure that r²SCAN relaxed in our DFT code, in a cell that a learned potential had quenched. A defect's structure is a minimum from a search about one site. It needn't be the lowest there, nor its charge the stable one. The cell has one defect for about 100 O, and a uniform background cancels any charge. Its O are matched to the perfect film's by the least movement, which also names any vacant site, and a distance from the defect is from the nearest of that site and its H. r²SCAN and LAK are meta-GGAs, and HSE06 is a screened hybrid. A quadrupole coupling, as NMR sees it, is C_Q = eQV_zz/h, where V_zz is the largest principal value in size of the electric field gradient at the nucleus, with the atoms at rest and no spin. η is that tensor's asymmetry, from 0 to 1, and near 1 the sign of C_Q means little. Q is 2.85783 for ²H, −25.58 for ¹⁷O, 772 for ¹¹⁵In, 107 for ⁷¹Ga and 122 for ⁶⁷Zn, in mb (Pyykkö, Mol. Phys. 116, 1328, 2018), the last good to 8%. The cores are frozen, so their polarisation is left out. The atoms described are any H, any hydroxyl's O, the nearest metal to any H on metal and, where electrons are trapped, the nearby metal or pair of metals whose spheres gain most s electrons in r²SCAN. Beside an H, those must also match the metals that hold the electrons in our DFT code. If that leaves no O or no metal, the most changed one is added, which is that within 4 Å whose 1s level the defect moves most, up or down. In, Ga and Zn count as bonded to O within 2.65, 2.35 and 2.5 Å, and to H within 2.45, 2.2 and 2.25, and H to O within 1.3.", "film's_making": "The film is modelled by 8 cubic, periodic and stoichiometric cells of 180 atoms, with no surface and no hydrogen of their own. A learned potential cooled each from a melt, at 10 K/ps from 1,900 to 700 K, at no pressure. r²SCAN relaxed the cells to zero pressure, though a cube keeps a shear stress of about 1 GPa, and aged them: it put a vacancy (neutral, and +2) or a proton at each O, or a hydride beside each metal atom, relaxed, undid that and relaxed again, and kept any form that was over 0.04 eV lower with no O–O or metal–metal bond. A wider search can still find lower ones. A sputtered or ALD film isn't made so, and its structure may differ.", "known_errors": "Against PySCF's r²SCAN with all electrons in 11 small molecules, the gradients at In, Ga and Zn were on average 10 to 12% too small with the usual potentials, and 2 to 4% with semicore ones, which free the next s and p shells. With either they were about 4% too small at O, and 3% too large at H. In four cells of amorphous InGaZnO₄, semicore potentials raised In's by 10%, Ga's by 9% and Zn's by 4%. No value here is corrected for that. In five defects' cells with the usual potentials, a cutoff of 600 eV or four k-points moved an element's in r²SCAN by under 1% on average. No larger cell was tried, and no second code has repeated a film.", "lab_check": "Against seven measured couplings of Zn, Ga and O in crystalline oxides and hydroxides, r²SCAN's median miss was 20%, which misses our bar of 15%, LAK's 20% and HSE06's 18%. r²SCAN's were 20 to 26% too small at three Ga, 43% at the one Zn, and up to 17% too large at three O. With semicore potentials, which we tried afterwards, its median miss was 18%. We found none at In or H, or in a film.", "series": "Quadrupole couplings: added H atoms in amorphous In–Ga oxide (In:Ga = 1:2)", "cell": {"name": "cell 1, site 152", "atoms_with_no_defect": "In24 Ga48 O108", "side_Å": 13.02, "film's_density_g/cm³": 5.82}, "charge": "+1", "hydrogen_is": "a hydroxyl", "atoms_within_4_Å_of_the_defect_or_described_below,_by_their_numbers_in_this_cell,_xyz_in_Å": "H 180: 0.00 0.00 0.00; O 136: 0.02 0.90 -0.41; O 149: 0.30 -1.77 0.03; Ga 26: 1.29 -1.12 -1.50; In 2: 0.00 2.02 1.48; O 107: -2.43 -0.50 -0.42; In 13: -1.42 0.58 -2.00; O 119: 2.58 -0.07 -0.54; O 152: -1.80 0.87 1.76; Ga 38: -1.52 -2.24 0.01; O 95: -0.33 -1.24 -2.45; Ga 37: 2.03 1.76 -0.96; O 89: 1.93 2.29 0.91; O 179: 1.73 0.73 -2.66; Ga 27: -3.21 0.91 0.59; Ga 60: 3.28 -0.92 0.87; O 169: 0.98 3.22 -1.58; O 77: -2.32 -2.37 1.78; O 85: 0.58 -2.43 2.85; In 19: 1.20 -3.54 1.09; O 110: -3.16 2.13 -0.86; O 94: -1.20 3.60 1.07; O 142: 2.92 -2.64 0.38", "about_this_form": ["The perfect film here is a lower form of the cell, to which the search for this defect led."], "nuclei": [{"nucleus": "²H of atom 180", "is": "a hydroxyl's H", "neighbours_(and_how_many_O_each_metal_has)": "nearest O at 0.989 and 1.80 Å; its O has In at 2.16 Å (6 O), In at 2.20 Å (5 O), Ga at 2.26 Å (6 O)", "C_Q_MHz": {"r²SCAN": 0.218, "LAK": 0.216, "HSE06": 0.22}, "η": {"r²SCAN": 0.07, "LAK": 0.08, "HSE06": 0.08}}, {"nucleus": "¹⁷O of atom 136", "is": "a hydroxyl's O", "neighbours_(and_how_many_O_each_metal_has)": "In at 2.16 Å (6 O), In at 2.20 Å (5 O), Ga at 2.26 Å (6 O); H at 0.989 Å", "from_the_defect_Å": 0.99, "in_the_perfect_film": "Ga at 1.94 Å (5 O), In at 2.10 Å (6 O), Ga at 2.13 Å (6 O), In at 2.14 Å (5 O)", "moved_from_there_Å": 0.2, "in_the_perfect_film_in_r²SCAN": {"C_Q_MHz": 3.36, "η": 0.46}, "C_Q_MHz": {"r²SCAN": -5.16, "LAK": -5.53, "HSE06": -5.09}, "η": {"r²SCAN": 0.82, "LAK": 0.71, "HSE06": 0.86}}, {"nucleus": "⁷¹Ga of atom 26", "is": "the most changed metal within 4 Å", "neighbours": "O at 1.89, 1.93, 1.94, 1.97 and 2.22 Å; nearest metal In at 2.99 Å", "from_the_defect_Å": 2.28, "in_the_perfect_film": "O at 1.86, 1.86, 1.90, 1.94 and 2.32 Å; nearest metal Ga at 2.79 Å", "moved_from_there_Å": 0.64, "in_the_perfect_film_in_r²SCAN": {"C_Q_MHz": 23.4, "η": 0.9}, "C_Q_MHz": {"r²SCAN": 28.8, "LAK": 29.0, "HSE06": 29.6}, "η": {"r²SCAN": 0.53, "LAK": 0.53, "HSE06": 0.54}}], "other_atoms_within_4_Å": {"columns": "the atom (and its neighbours), its distance from the defect in Å, C_Q in MHz in the perfect film in r²SCAN, the same here in r²SCAN, LAK and HSE06, and η here in r²SCAN", "rows": ["O 149 (InGa2) 1.80 4.96 -4.60 -4.41 -4.73 0.57", "In 2 (5 O) 2.51 -257 -280 -276 -298 0.15", "O 107 (In2Ga2) 2.51 -3.27 -3.26 -3.23 -3.25 0.54", "In 13 (6 O) 2.52 276 238 235 248 0.52", "O 119 (Ga3) 2.64 4.85 5.13 4.76 5.33 0.50", "O 152 (InGa2) 2.66 5.04 5.00 4.69 5.17 0.58", "Ga 38 (5 O, was 4 O) 2.71 -22.9 -18.3 -18.4 -19.1 0.21", "O 95 (In2Ga) 2.77 5.80 5.88 5.61 6.07 0.35", "Ga 37 (6 O) 2.85 10.1 15.9 16.1 16.3 0.37", "O 89 (In2Ga) 3.13 4.79 4.85 4.45 5.11 0.93", "O 179 (InGa3) 3.25 3.01 2.41 2.23 2.56 0.79", "Ga 27 (4 O) 3.39 24.5 23.2 23.3 23.8 0.48", "Ga 60 (4 O) 3.51 -21.4 -20.6 -20.7 -21.6 0.75", "O 169 (Ga3) 3.71 5.58 5.53 5.19 5.71 0.11", "O 77 (InGa2) 3.76 6.56 6.59 6.22 6.77 0.26", "O 85 (In2Ga) 3.79 6.12 6.03 5.55 6.29 0.40", "In 19 (6 O) 3.89 120 124 122 128 0.59", "O 110 (In3Ga) 3.90 -2.86 -3.15 -3.01 -3.26 0.74", "O 94 (In2Ga) 3.94 4.59 4.48 4.07 4.76 0.39", "O 142 (In2Ga) 3.95 4.26 3.23 2.92 3.46 0.70"]}, "run_times": ["r²SCAN ground state, with core levels and field gradients, in VASP, 2 runs (180 to 181 atoms): 669 to 1,146 s each on 16 vCPUs (AMD EPYC, Intel Xeon).", "LAK ground state, with core levels and field gradients, in VASP (181 atoms): 861 s on 16 vCPUs (Intel Xeon).", "HSE06 ground state, with core levels and field gradients, in VASP (181 atoms): 2,778 s on 16 vCPUs (Intel Xeon)."]}